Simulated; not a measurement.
{"series": "Nb adatoms on metals' bcc (100) faces", "what_changes": "the substrate's metal", "about": "These values are gathered from the members' own records, and the series may have further members that aren't given here. A pair of members is compared in the methods that have both. The methods disagree on it if two put it in opposite orders, each by more than any stated margin, and it's otherwise too close to tell if one is within that margin. Signs are counted likewise. A percentage is null where the mean size is within the margin. Agreement between methods doesn't show that they're right.", "quantities": [{"quantity": "barrier for hopping, in the easiest direction, in eV", "methods_and_checks": ["Plane-wave PAW in the DFT code. Sites and paths were searched on a learned potential that was corrected to each member's first method, and were converged in every semilocal one, while any hybrid's values are single points. A barrier for hopping is the highest saddle on the lowest route that was found from the adatom's lowest site to a copy of it, less that site's energy. On flat faces, mostly of metals, r²SCAN+rVV10's barriers have a median error of 26% against 87 measurements, which misses our mark of 20%."], "members": [{"member": "Fe(100)", "note": "Its own record lists a doubt.", "RPBE": 0.347, "r²SCAN+rVV10": 0.522}, {"member": "Nb(100)", "r²SCAN+rVV10": 0.827, "PBEsol": 0.876, "RPBE": 0.847}, {"member": "Mo(100)", "note": "Its own record lists a doubt.", "PBEsol": 1.093, "r²SCAN+rVV10": 1.019, "RPBE": 1.12}, {"member": "Ta(100)", "r²SCAN+rVV10": 0.693, "PBEsol": 0.84, "RPBE": 0.827}, {"member": "W(100)", "note": "Its own record lists a doubt.", "r²SCAN+rVV10": 1.547, "PBEsol": 1.611, "RPBE": 1.58}], "agreement": {"margin": 0.02, "r²SCAN+rVV10 against RPBE": {"on_each_member's_sign": {"agree": 5, "disagree": 0}, "on_each_pair's_order": {"agree": 9, "disagree": 0, "too_close_to_tell": 1}, "mean_difference": -0.0226, "mean_absolute_difference_as_percent_of_the_mean_size": 9.8, "mean_absolute_difference_in_changes_between_members_as_percent_of_their_mean_size": 25.3}, "PBEsol against RPBE": {"on_each_member's_sign": {"agree": 4, "disagree": 0}, "on_each_pair's_order": {"agree": 5, "disagree": 0, "too_close_to_tell": 1}, "mean_difference": 0.0115, "mean_absolute_difference_as_percent_of_the_mean_size": 2.3, "mean_absolute_difference_in_changes_between_members_as_percent_of_their_mean_size": 7.5}}}, {"quantity": "barrier for exchange with a surface atom, in eV", "methods_and_checks": ["Plane-wave PAW in the DFT code. Sites and paths were searched on a learned potential that was corrected to each member's first method, and were converged in every semilocal one, while any hybrid's values are single points. In an exchange the adatom takes a surface atom's place, and that atom becomes the adatom. On flat faces, mostly of metals, r²SCAN+rVV10's barriers have a median error of 26% against 87 measurements, which misses our mark of 20%."], "members": [{"member": "Fe(100)", "note": "Its own record lists a doubt.", "RPBE": 0.717, "r²SCAN+rVV10": 0.938}, {"member": "Mo(100)", "note": "Its own record lists a doubt.", "PBEsol": 1.527, "r²SCAN+rVV10": 1.559, "RPBE": 1.546}, {"member": "W(100)", "note": "Its own record lists a doubt.", "r²SCAN+rVV10": 2.228, "PBEsol": 2.007, "RPBE": 2.052}], "agreement": {"margin": 0.02, "r²SCAN+rVV10 against RPBE": {"on_each_member's_sign": {"agree": 3, "disagree": 0}, "on_each_pair's_order": {"agree": 3, "disagree": 0}, "mean_difference": 0.137, "mean_absolute_difference_as_percent_of_the_mean_size": 9.5, "mean_absolute_difference_in_changes_between_members_as_percent_of_their_mean_size": 15.6}, "PBEsol against RPBE": {"on_each_member's_sign": {"agree": 2, "disagree": 0}, "on_each_pair's_order": {"agree": 1, "disagree": 0}, "mean_difference": -0.032, "mean_absolute_difference_as_percent_of_the_mean_size": 1.8, "mean_absolute_difference_in_changes_between_members_as_percent_of_their_mean_size": 5.1}}}, {"quantity": "adsorption energy, in eV", "methods_and_checks": ["Plane-wave PAW in the DFT code. Sites and paths were searched on a learned potential that was corrected to each member's first method, and were converged in every semilocal one, while any hybrid's values are single points. An adsorption energy is from the clean slab and the free atom, and is negative where the atom binds. Against 26 measured adsorption energies of metal atoms, nearly all on metals, r²SCAN+rVV10's median error is 26% (0.53 eV; always guessing the measured median gives 15%), and it binds too strongly in 21. That misses our mark of 10%."], "members": [{"member": "Fe(100)", "note": "Its own record lists a doubt.", "RPBE": -5.537, "r²SCAN+rVV10": -5.387}, {"member": "Nb(100)", "r²SCAN+rVV10": -6.331, "PBEsol": -7.407, "RPBE": -6.093}, {"member": "Mo(100)", "note": "Its own record lists a doubt.", "PBEsol": -7.931, "r²SCAN+rVV10": -6.787, "RPBE": -6.57}, {"member": "Ta(100)", "r²SCAN+rVV10": -6.094, "PBEsol": -7.111, "RPBE": -5.846}, {"member": "W(100)", "note": "Its own record lists a doubt.", "r²SCAN+rVV10": -7.156, "PBEsol": -8.105, "RPBE": -6.769}], "agreement": {"margin": 0.02, "all methods": {"on_each_member's_sign": {"agree": 5, "disagree": 0}, "on_each_pair's_order": {"agree": 10, "disagree": 0}}, "r²SCAN+rVV10 against RPBE": {"on_each_member's_sign": {"agree": 5, "disagree": 0}, "on_each_pair's_order": {"agree": 10, "disagree": 0}, "mean_difference": -0.188, "mean_absolute_difference_as_percent_of_the_mean_size": 4.0, "mean_absolute_difference_in_changes_between_members_as_percent_of_their_mean_size": 34.7}, "PBEsol against RPBE": {"on_each_member's_sign": {"agree": 4, "disagree": 0}, "on_each_pair's_order": {"agree": 6, "disagree": 0}, "mean_difference": -1.32, "mean_absolute_difference_as_percent_of_the_mean_size": 20.9, "mean_absolute_difference_in_changes_between_members_as_percent_of_their_mean_size": 9.6}}}]}